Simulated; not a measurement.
{"formula": "C12H24N10O8Zn", "space_group": "P-1", "property": "band gap under pressure", "method": {"name": "r²SCAN+rVV10, from cells of slightly less and more volume with the shape and atoms relaxed, at 0 K", "program": "dft", "known_error": "In our tests of r²SCAN on nine mostly stiff crystals without moments, the gap's dE/d ln V was on average 1.0 eV from the measured one and its dE/dP 7 meV per GPa, though a soft crystal's error per GPa can be many times that."}, "notes": ["Its molecules, chains or layers are only weakly bound to one another, so the modulus, and any slope per GPa, is rough.", "The remaining notes are on the crystal's structure and ground state.", "In a crystal of molecules, the gap in r²SCAN+rVV10 was typically 35 to 45% narrower than by G₀W₀ in our tests."], "structure": {"cell": {"a": 7.873, "b": 8.583, "c": 8.542, "alpha": 84.44, "beta": 65.41, "gamma": 70.35}, "sites": [["Zn", "1a", 0, 0, 0], ["C", "2i", 0.0036, 0.1617, 0.2939], ["C", "2i", 0.0387, 0.7788, 0.5438], ["C", "2i", 0.0964, 0.292, 0.4743], ["C", "2i", 0.2068, 0.794, 0.406], ["C", "2i", 0.2675, 0.9242, 0.6042], ["C", "2i", 0.3228, 0.8665, 0.4382], ["O", "2i", 0.0965, 0.7554, 0.0543], ["O", "2i", 0.2959, 1.0008, 0.9336], ["O", "2i", 0.3476, 0.5122, 0.8037], ["O", "2i", 0.4174, 0.2448, 0.993], ["N", "2i", 0.0908, 0.3341, 0.6235], ["N", "2i", 0.1049, 0.9117, 0.7368], ["N", "2i", 0.2418, 0.3904, 0.5801], ["N", "2i", 0.2482, 0.3211, 0.3414], ["N", "2i", 0.3353, 0.3829, 0.4118], ["H", "2i", 0.033, 0.71, 0.1671], ["H", "2i", 0.1317, 0.1723, 0.1842], ["H", "2i", 0.1788, 0.6659, 0.964], ["H", "2i", 0.2455, 0.7504, 0.2767], ["H", "2i", 0.3035, 0.4735, 0.7262], ["H", "2i", 0.3324, 0.0951, 0.9504], ["H", "2i", 0.3536, 0.9815, 0.6353], ["H", "2i", 0.3756, 0.9046, 0.9728], ["H", "2i", 0.3504, 0.2859, 0.1157], ["H", "2i", 0.4018, 0.3433, 0.9235], ["H", "2i", 0.455, 0.8796, 0.3346], ["H", "2i", 0.4592, 0.5495, 0.7258]], "relaxed_in": "r²SCAN+rVV10", "starting_structure": "a measured one from the Crystallography Open Database"}, "values": {"gap_slope_with_pressure_meV_per_GPa": -61.5, "gap_slope_with_log_volume_eV": 1.32, "least_direct_gap_slope_with_log_volume_eV": 1.21, "hydrostatic_bulk_modulus_GPa": 21.5}, "ground_state": {"method": "r²SCAN+rVV10", "program": "dft", "energy_above_hull_meV_per_atom": 182, "band_gap_eV": 3.44, "magnetic_order": "none"}, "notes_on_the_results": {"notes": ["With 2% less and more volume (steps of 0.02 in ln V), and the shape and atoms relaxed, the pressure changes by +0.45 and −0.40 GPa, which is a bulk modulus of 21.5 GPa. Each 1% of volume changes a by 0.43%, b by 0.17% and c by 0.23%, and the angles too.", "The r²SCAN+rVV10 gap changes by −27 meV when squeezed and by +26 meV when stretched, so dE/d ln V is 1.32 eV and dE/dP is −61.5 meV per GPa.", "The least direct gap changes by −25 meV when squeezed and by +24 meV when stretched, so its dE/d ln V is 1.21 eV and its dE/dP is −56.6 meV per GPa.", "The remaining notes are on the crystal's structure and ground state.", "Its volume ends 5% smaller than in the measured structure from which it began. The calculation leaves out thermal and zero-point expansion."]}, "run_times": {"this_property": ["r²SCAN+rVV10 relaxation in a fixed cell, 11 runs (55 atoms, 80 k-points): from 27 s (1 step) to 2.9 min (10 steps) on 16 vCPUs (Intel Xeon), summing to 18 min.", "r²SCAN+rVV10 single point with band energies, 3 runs (55 atoms, 3×3×3 k-mesh, bands at 55 k-points): 20 to 26 s each on 16 vCPUs (Intel Xeon), summing to 71 s.", "Together these used 5.1 vCPU-hours."]}}